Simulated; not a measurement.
{"step": "Mo(C6H6)* → Mo(cyclo[CCHCHCHCHCH])* + H*", "covered_by": "Si*, 12 in the cell, or 9.7 a nm²", "abbreviations": {"C6H6": "benzene, C6H6"}, "face": "tetragonal MoSi₂(112)", "about": "Part of a network of reactions for the thermal atomic layer deposition of MoSi2 on itself. The slab was cut from the crystal at rev-vdW-DF2's lattice (a = 3.215, c = 7.867 Å), and is 8.3 Å thick, with its lowest 57% of atoms held and Si outermost. In rev-vdW-DF2 it had the lowest surface energy of 19 endings of 9 low-index faces that aren't polar, each in its smallest cell, at chemical potentials midway between those of the film's equilibria with its two neighbouring solids. In rev-vdW-DF2's tests of this slab with Cl, CO and an adatom, a finer k-mesh than the energies' moved an energy of adsorption by up to 0.02 eV (1.8%), a wider cell (where the site was the same) by 0.03 eV (2.3%), and more held layers by 0.09 eV (7.4%), where the percentages are of those energies' mean size. Its outer atoms shift off their symmetric places, in patterns that lie within 0.02 eV a cell of one another. The film is taken to be this form of the crystal, though it may grow in another, or be amorphous.", "method": "Plane-wave PAW DFT in our DFT code. rev-vdW-DF2 made the structures and vibrations, from starts that learned potentials proposed, and r²SCAN+rVV10, optB88-vdW and RPBE are single points on those structures. optB88-vdW is close kin to rev-vdW-DF2, so their agreement shows little. RPBE has no dispersion, so it binds large fragments too weakly, to the slab and to each other. A star marks what is adsorbed. Energies are electronic, with no zero-point energy unless they say so. PET-MAD ran with D3 dispersion. The slab is Mo24Si60, with its lowest 48 atoms held, in a cell of 1.24 nm² by 30 Å, with a dipole correction. Its k-mesh is 2×2 shifted for structures and 3×3 for energies, which are extrapolated from a Gaussian smearing of 0.2 eV. Each energy had a search for lower electronic states. rev-vdW-DF2's also tested for a magnet, and the other methods have spin only where it found one. In a bond or a structure the slab's atoms are marked (s) and the layer's (l), and z is from the slab's highest atom under the layer alone. Atoms count as bonded within 1.22 times the sum of their covalent radii plus 0.1 Å, and hollows of different stacking aren't told apart. Wavenumbers are with the slab held still, so by the reduced mass the stretch of a bond to one of its atoms is too low, by up to about half where that atom is much the lighter. The layer is held still too, so the stretch of a heavy atom's bond to one of its light atoms can be several times too low. The layer serves as the surface. Its atoms stay near their places in the lowest arrangement found in which all touch the slab, and none of the slab's moves by over about 1.8 Å. Each energy is taken against that layer alone. Whatever the equation names is added to the whole layer. Whether such a layer would form, or last at a process's temperature, isn't tested here. Each reactant and product is at its lowest found, in a cell of its own with the whole layer.", "the_layer_alone_in_rev-vdW-DF2": {"copies_by_their_bonds": {"Si to 1 Mo and 2 Si": 4, "Si to 1 Mo and 5 Si": 3, "Si to 1 Mo and 4 Si": 2, "Si to 1 Mo and 1 Si": 1, "Si to 1 Mo and 3 Si": 1, "Si to 1 Si": 1}, "contacts_of_bonding_length_between_copies": {"Si–Si": 10}, "it_rebuilds_the_face": "It moves atoms of the slab by up to about 1.4 Å."}, "search": "The learned potential PET-MAD began 18 scans and 40 guesses with the bonds half made, and refined the lowest. Another search began from a low pose of Mo(C6H6)* that DFT had relaxed, and DFT also tried pulling that apart. DFT tried only the lowest few paths, and a lower one may exist. Moves between sites are taken to be faster than the step.", "known_errors": ["Against 15 barriers of small molecules on Ru, Rh, Ir and NiAl, derived from measurements (three are those of functionals that match molecular beams, one of them RPBE), the mean absolute error was 0.41 eV (46% of the mean size) in rev-vdW-DF2, 0.50 (55%) in r²SCAN+rVV10, 0.35 (39%) in optB88-vdW and 0.16 (18%) in RPBE. On average rev-vdW-DF2 put the 7 from the gas 0.56 eV (77%) too low, the 5 splittings on the surface 0.29 eV (31%) too low and the 3 recombinations 0.28 eV (22%) too high. In rev-vdW-DF2, 29 differences between them of over 0.2 eV (0.87 on average) were 58% off, and 86% had the right sign. So rev-vdW-DF2 missed our pass mark (0.2 eV and 25%, with differences under 50% off and 85% right in sign). RPBE met it. Trends between faces are barely tested. No measured case had a halogen, a precursor or a large ligand, or was on Mo or a silicide.", "In all 26 whole reactions that were checked against tabulated enthalpies (of metal halides, carbonyls and RuO₄), all four methods put the way from the gaseous precursor to the film too far uphill, by a mean 1.6 to 1.9 eV a molecule (47% to 57% of the mean size). Their spread doesn't show this error, and how it's shared among the steps is unknown.", "That check is of clean faces. Among spectators only two values were checked, water's binding among O on Ru and CO's barrier to burning among O on Rh (with 0.44 of a layer, against the measured 0.5), and the mean absolute error was 0.18 eV (20% of the mean size) in rev-vdW-DF2, 0.33 (37%) in r²SCAN+rVV10, 0.18 (21%) in optB88-vdW and 0.27 (30%) in RPBE. These are too few for a pass.", "A lower arrangement may exist. A fragment that is no step's reactant has seldom had such a start.", "Of 161 random states and tops on covered faces, a search twice as long from another seed found one lower by over 0.1 eV for 29 (18%), by 1.12 eV at most, and only a higher one for 25. It found one for 1 of the 2 that had none.", "In 14 random cases with no spin in the narrower cells, VASP's r²SCAN+rVV10 gave the saddles' heights over their two ends within 0.008 eV of this program's on average (1.0% of their mean size), and 0.04 eV at worst."], "outcome": "The top is a saddle that was converged on DFT's forces, with a negative curvature along its mode. DFT relaxations from its two sides gave the structures before and after it. Those could stop at 0.05 eV/Å, so either may be a shelf and no true minimum.", "top_above_the_reactants_eV": {"covered": {"r²SCAN+rVV10": 2.39, "optB88-vdW": 2.57, "RPBE": 1.59}, "clean": {"rev-vdW-DF2": 1.92, "r²SCAN+rVV10": 2.02, "optB88-vdW": 1.93, "RPBE": 1.96}}, "top_above_the_products_eV": {"covered": {"r²SCAN+rVV10": 1.8, "optB88-vdW": 2.18, "RPBE": 1.47}, "clean": {"rev-vdW-DF2": 2.07, "r²SCAN+rVV10": 2.27, "optB88-vdW": 2.1, "RPBE": 2.09}}, "reaction_energy_eV": {"covered": {"rev-vdW-DF2": 0.29, "r²SCAN+rVV10": 0.59, "optB88-vdW": 0.39, "RPBE": 0.12, "range": "0.47 eV, 135% of their mean size (0.30 eV without RPBE)", "signs": "agree"}, "clean": {"rev-vdW-DF2": -0.16, "r²SCAN+rVV10": -0.24, "optB88-vdW": -0.17, "RPBE": -0.12}}, "rise_of_the_top_from_the_clean_face_eV": {"r²SCAN+rVV10": 0.55, "optB88-vdW": 0.64, "RPBE": 0.07, "signs": "agree"}, "rates": {"about": "By transition-state theory, at kT/h over the highest in free energy of the top and the two sides, with no tunnelling, diffusion or count of equivalent paths. Where two fragments meet, a constant is per site, and is to be multiplied by both coverages. The adsorbate's atoms vibrate harmonically on a rigid slab, with imaginary modes and those under 50 cm⁻¹ raised to that, which understates the entropy of what is loosely bound. They leave out the layer's own vibrations and the entropy of its arrangements.", "°C": [200, 300, 400], "forward": {"rev-vdW-DF2_zero_point_change_to_the_top_eV": -0.18, "rev-vdW-DF2_prefactor_over_the_top_at_300_°C_per_s": "1.0e+14", "log10_rate_constant_per_s": {"rev-vdW-DF2": [-8.6, -4.5, -1.7], "r²SCAN+rVV10": [-9.6, -5.4, -2.4], "optB88-vdW": [-11.5, -7.0, -3.8], "RPBE": [-1.0, 1.7, 3.6], "range": [10.5, 8.7, 7.4], "range_without_RPBE": [2.9, 2.5, 2.1]}}, "backward": {"rev-vdW-DF2_zero_point_change_to_the_top_eV": -0.05, "rev-vdW-DF2_prefactor_over_the_top_at_300_°C_per_s": "5.0e+13", "log10_rate_constant_per_s": {"rev-vdW-DF2": [-7.1, -3.4, -0.9], "r²SCAN+rVV10": [-5.0, -1.7, 0.6], "optB88-vdW": [-9.0, -5.0, -2.2], "RPBE": [-1.5, 1.2, 3.1], "range": [7.5, 6.2, 5.3], "range_without_RPBE": [4.0, 3.3, 2.8]}}}, "in_rev-vdW-DF2": {"apart": {"Mo(C6H6)*": "Mo to 1 Mo and 4 Si", "Mo(cyclo[CCHCHCHCHCH])*": "Mo to 2 Mo and 8 Si; C to 1 Si", "H*": "H to 1 Si"}, "along_the_path": {"before": {"eV_against_the_top_on_the_structures_mesh": -0.97, "parting_C2–H3_Å": 1.09, "bonded": "Mo to 7 Si"}, "top": {"eV_against_the_top_on_the_structures_mesh": 0.0, "parting_C2–H3_Å": 1.67, "bonded": "Mo to 7 Si"}, "after": {"eV_against_the_top_on_the_structures_mesh": -0.15, "parting_C2–H3_Å": 2.33, "bonded": "Mo to 7 Si; H to 1 Si"}}, "at_the_top": {"bonds_to_the_slab_Å": {"Mo1–Si(l)": [2.46, 2.51, 2.7, 2.74], "Mo1–Si(s)": [2.51, 2.53, 2.56]}, "own_bonds_Å": {"Mo1–C2": 2.23, "Mo1–H3": 1.78, "C2–C4": 1.41, "C4–C6": 1.4, "C6–C8": 1.4, "C8–C10": 1.4, "C2–C12": 1.41, "C10–C12": 1.4}, "bader_charge_e": -0.02, "bader_charges_e": {"Mo1": 0.48, "C2": -0.28, "C4": -0.03, "C6": -0.02, "C8": -0.02, "C10": -0.02, "C12": -0.03}, "work_function_eV": {"the_layer_alone": 4.51, "with_it": 4.46}, "wavenumbers_cm-1": "728i 39 40 56 124 144 160 222 223 266 383 451 601 629 644 682 713 818 880 946 967 982 993 1037 1066 1149 1174 1278 1319 1412 1446 1549 1556 1688 3041 3055 3074 3081 3098", "structure_Å": "Mo1 0.00 0.00 0.88; C2 -0.53 -0.06 3.04; H3 -1.45 0.52 1.77; C4 0.05 0.92 3.87; H5 0.60 1.76 3.42; C6 -0.05 0.84 5.26; H7 0.42 1.61 5.87; C8 -0.76 -0.20 5.86; H9 -0.84 -0.26 6.94; C10 -1.38 -1.16 5.05; H11 -1.95 -1.97 5.50; C12 -1.27 -1.08 3.66; H13 -1.78 -1.84 3.05; Si(s) -0.94 -0.60 -1.40; Si(s) -2.11 1.08 0.07; Si(s) 1.44 -1.14 -0.90; Si(l) -0.93 -2.54 0.41; Si(l) 0.26 2.30 0.04; Si(l) 2.28 0.88 0.34; Si(l) 1.96 -1.74 1.50"}}, "notes": ["Mo(cyclo[CCHCHCHCHCH])* is bound differently on the clean face (Mo to 2 Mo and 5 Si; C to 1 Si), so the two faces' values are of unlike states.", "The two faces' tops are bound in unlike ways, so their difference includes a change of path."], "doubts": ["Some of these results are doubtful; see the notes after them."], "notes_on_the_results": {"doubts": ["Mo(C6H6)* moves an atom of the slab or the layer by 1.34 Å, so it doesn't simply lie on the face as that was cut.", "Mo(cyclo[CCHCHCHCHCH])* moves distant atoms of the slab or the layer by up to 1.59 Å, so its energy may include a change of the face itself.", "H* moves an atom of the slab or the layer by 0.85 Å, so it doesn't simply lie on the face as that was cut.", "The top moves an atom of the slab or the layer by 0.84 Å, so it doesn't simply lie on the face as that was cut."]}, "run_times": ["a search for a fragment's layers with the learned potential PET-MAD (113 atoms): 2,237 s on 16 vCPUs (AMD EPYC).", "anneals by molecular dynamics, and relaxations with a learned potential, and not DFT (96 atoms): 104 s on one shared H100.", "relaxations with a learned potential, and not DFT (96 atoms): 2 s on one shared H100.", "rev-vdW-DF2 relaxation of a slab in our DFT code, 5 runs (96 atoms): 75 to 312 s each on 16 vCPUs (AMD EPYC, Intel Xeon).", "rev-vdW-DF2 single point on a slab in our DFT code, with a search for lower electronic states, 4 runs (96 to 109 atoms): 23 to 345 s each on 16 vCPUs (AMD EPYC, Intel Xeon).", "a search for a fragment's poses with the learned potential PET-MAD (109 atoms): 1,154 s on 16 vCPUs (Intel Xeon).", "a search for a step's saddles with the learned potential PET-MAD, 2 runs (109 atoms): 884 to 1,833 s each on 16 vCPUs (AMD EPYC).", "rev-vdW-DF2 search for a saddle and its ends in our DFT code, with the learned potential PET-MAD choosing the steps, 3 runs (109 atoms): 1,160 to 6,963 s each on 16 vCPUs (AMD EPYC, Intel Xeon).", "r²SCAN+rVV10 single point on a slab in our DFT code, with a search for lower electronic states, 2 runs (96 to 109 atoms): 114 to 160 s each on 16 vCPUs (AMD EPYC).", "optB88-vdW single point on a slab in our DFT code, with a search for lower electronic states, 2 runs (96 to 109 atoms): 54 to 59 s each on 16 vCPUs (AMD EPYC).", "RPBE single point on a slab in our DFT code, with a search for lower electronic states, 2 runs (96 to 109 atoms): 49 to 54 s each on 16 vCPUs (Intel Xeon).", "rev-vdW-DF2 force constants of an adsorbate by finite differences in our DFT code, 3 runs (109 atoms): 905 to 1,389 s each on 16 vCPUs (Intel Xeon)."]}